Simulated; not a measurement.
{"formula": "Ni6AsTe2", "space_group": "I4mm", "property": "relaxed structure and formation energy", "method": {"name": "r²SCAN", "program": "dft", "known_error": "On compounds other than oxides and halides in our tests, it missed measured formation enthalpies by 0.06 eV per atom and volumes by 1.6% on average. Its competing phases and elements may have used any of our builds. Put on one zero, their energies agreed within 0.13 meV per atom in nine of ten, but about one magnetic run in fifty ended in another state."}, "notes": ["A learned potential took the relaxation's first steps, and DFT finished it. No distortion of lower symmetry was looked for, except any that an order of spins or orbitals brings, so the crystal may be unstable against one.", "The values with spin–orbit coupling rest on a further run, with no atom moved. All the others leave it out.", "The hull is built from a list of measured and predicted phases of these elements, in the same method. Most of those were relaxed by a learned potential and then loosely by DFT, which in a few left the potential's cell as it was.", "In our tests the cohesive energies of 22 transition metals missed by 0.4 eV per atom on average, and a compound carries its elements' errors in proportion.", "The states at the Fermi level are averaged over about 0.1 eV.", "A label such as Ni1 counts that element's sites, in the structure's order.", "Our list of phases has no other structure of this formula, so none was compared."], "structure": {"cell": {"a": 3.782, "c": 18.285}, "sites": [["Ni", "2a", 0, 0, 0], ["Ni", "2a", 0, 0, 0.3118], ["Ni", "4b", 0, 0.5, 0.0857], ["Ni", "4b", 0, 0.5, 0.4135], ["As", "2a", 0, 0, 0.4991], ["Te", "2a", 0, 0, 0.1739], ["Te", "2a", 0, 0, 0.8186]], "relaxed_in": "r²SCAN", "before_relaxation": {"source": "a calculated one, made by putting other elements into a structure from the Materials Project or the Crystallography Open Database and relaxing it with the learned potential PET-OMat", "space_group": "I4mm", "cell": {"a": 3.79, "c": 18.539}, "sites": [["Ni", "2a", 0, 0, 0], ["Ni", "2a", 0, 0, 0.3114], ["Ni", "4b", 0, 0.5, 0.0873], ["Ni", "4b", 0, 0.5, 0.4122], ["As", "2a", 0, 0, 0.4986], ["Te", "2a", 0, 0, 0.1751], ["Te", "2a", 0, 0, 0.8162]]}}, "values": {"formation_energy_eV_per_atom": -0.123, "energy_above_hull_meV_per_atom": 53, "cohesive_energy_eV_per_atom": 4.05, "band_gap_eV": 0.0, "states_at_fermi_level_per_eV_per_atom": 0.6, "unenhanced_sommerfeld_coefficient_mJ_per_K2_per_mol_of_atoms": 1.42, "density_g_per_cm3": 8.67, "volume_Å3_per_atom": 14.53, "magnetic_order": "none", "formation_energy_with_spin_orbit_eV_per_atom": -0.117, "band_gap_with_spin_orbit_eV": 0.0, "states_at_fermi_level_with_spin_orbit_per_eV_per_atom": 0.61, "dimensions_of_bonding": 3, "is_polar": true, "nearest_neighbours_Å": {"Ni–As": 2.45, "Ni–Ni": 2.46, "Ni–Te": 2.48}, "neighbours": {"Ni1": "8 Ni at 2.46 Å and 4 As at 2.67 Å", "Ni2": "5 Te (1 at 2.52 and 4 at 2.68 Å) and 4 Ni at 2.65 Å", "Ni3": "6 Ni (2 at 2.46 and 4 at 2.67 Å), 2 As at 2.47 Å and 2 Te at 2.48 Å [NiAs₂Te₂ tetrahedron, angles 99 to 115°]", "Ni4": "2 As at 2.45 Å, 8 Ni (2 at 2.46, 2 at 2.65 and 4 at 2.67 Å) and 2 Te at 2.57 Å [NiAs₂Te₂ tetrahedron, angles 95 to 116°]", "As": "12 Ni (4 at 2.45, 4 at 2.47 and 4 at 2.67 Å) [AsNi₁₂ cuboctahedron]", "Te1": "5 Ni (4 at 2.48 and 1 at 2.52 Å)", "Te2": "8 Ni (4 at 2.57 and 4 at 2.68 Å)"}, "lowest_mixture_of_other_formulas": [{"formula": "Ni5AsTe2", "space_group": "I4/mmm", "share_of_atoms": 0.889, "formation_energy_eV_per_atom": -0.198, "structure_is_from": "Alexandria"}, {"formula": "Ni", "share_of_atoms": 0.111}], "energy_above_that_mixture_meV_per_atom": 53}, "notes_on_the_results": {"notes": ["Through its 0 to 4 As and 0 to 5 Te, each Ni shares edges with 7 to 12 Ni, and corners with 16 to 20 Ni (Ni–As/Te–Ni 95 to 180°).", "The formation energy is relative to ferromagnetic fcc Ni, black As (not its usual form) and trigonal Te.", "No lower state came from starting with parallel or opposed spins."]}, "run_times": {"relaxation_and_ground_state": ["r²SCAN single point, 10 runs: from 9 s (9 atoms, 243 k-points, light settings) to 63 s (18 atoms, 128 k-points, spin-polarised, light settings) on 4 vCPUs (Intel Xeon), summing to 3.5 min.", "r²SCAN single point, 2 runs (18 atoms, spin-polarised, light settings): 26 s (128 k-points) and 49 s (196 k-points) on 16 vCPUs (AMD EPYC).", "r²SCAN relaxation (9 atoms, 288 k-points, 6 steps): 25 s on 4 vCPUs (Intel Xeon).", "r²SCAN single point with band energies (9 atoms, 512 k-points, bands at 157 k-points): 12 s on 16 vCPUs (AMD EPYC).", "r²SCAN single point with density of states (9 atoms, 144 k-points, 1,152-point k-mesh for the density of states): 23 s on 4 vCPUs (Intel Xeon).", "r²SCAN+SOC single point with density of states (9 atoms, 144 k-points, 1,152-point k-mesh for the density of states): 27 s on 16 vCPUs (AMD EPYC).", "Together these used 48 vCPU-minutes."]}}